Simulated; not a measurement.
{"formula": "Ti5Ge3C", "space_group": "P6_3/mcm", "property": "electric field gradients and quadrupole couplings", "method": {"name": "r²SCAN", "program": "dft", "known_error": "In our tests on 74 crystals, 83 quadrupole couplings of various elements lay typically 10% from the measured ones, and within 25% four times in five, though small ones can be far off."}, "notes": ["The gradients are for atoms at rest. Vzz is the tensor's principal value of largest size. A coupling is the size of eQVzz/h, for the isotope's tabulated quadrupole moment Q (Stone, IAEA, INDC(NDS)-0833, 2021). A site's number counts its element's sites in the structure's order."], "caution": "Some of these results are doubtful; see the notes after them.", "structure": {"cell": {"a": 7.535, "c": 5.273}, "sites": [["Ti", "4d", "1/3", "2/3", 0], ["Ti", "6g", 0.226, 0, 0.25], ["Ge", "6g", 0.5953, 0, 0.25], ["C", "2b", 0, 0, 0]], "relaxed_in": "r²SCAN", "starting_structure": "a guess, made by putting other elements into another crystal's structure, and relaxing or resizing it with learned potentials"}, "values": {"sites": {"Ti1": {"Vzz_1e21_V_per_m2": -2.87, "asymmetry": 0.0, "Vzz_axis": "along c (towards a neighbouring Ti)", "isotope": "49Ti", "quadrupole_coupling_size_MHz": 17.1, "highest_NQR_line_MHz": 3.67}, "Ti2": {"Vzz_1e21_V_per_m2": -2.46, "asymmetry": 0.18, "Vzz_axis": "at right angles to c", "isotope": "49Ti", "quadrupole_coupling_size_MHz": 14.7, "highest_NQR_line_MHz": 3.14}, "Ge": {"Vzz_1e21_V_per_m2": -10.3, "asymmetry": 0.9, "isotope": "73Ge", "quadrupole_coupling_size_MHz": 49.0, "highest_NQR_line_MHz": 7.6}, "C": {"Vzz_1e21_V_per_m2": -0.28, "asymmetry": 0.0}}}, "ground_state": {"method": "r²SCAN", "program": "dft", "energy_above_hull_meV_per_atom": 0, "magnetic_order": "none"}, "notes_on_the_results": {"notes": ["At Ge and C, a coarser mesh of k-points may change the gradient by up to a quarter, or by 0.04 × 10²¹ V/m² where it is small.", "Where the asymmetry is near 1, Vzz's sign and axis say little."]}, "run_times": {"this_property": ["r²SCAN single point with electric field gradients, 2 runs (18 atoms): 9 s (490 k-points) and 13 s (972 k-points) on 16 vCPUs (AMD EPYC)."]}}